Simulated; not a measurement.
{"formula": "Hf2GaTe", "space_group": "Cmcm", "property": "one free layer's structure and bands, and the energy to peel it off the crystal", "method": {"name": "r²SCAN+rVV10", "program": "dft", "known_error": "In our tests its exfoliation energies lay within the wide scatter of measurements for three crystals and 35% under the one measurement for a fourth, and of gapless layers only graphene has been compared, whose work function it put 0.3 eV too low."}, "notes": ["The layer's values leave out spin–orbit coupling.", "The shortest contact between the crystal's layers is Te–Te.", "The layer was relaxed with about 14 Å of vacuum between its images, keeping its symmetry, and wasn't tested for distortions or unstable vibrations. Its cell is converged to about 0.3% by its stress, with any steps made between relaxations in fixed cells.", "The space group and the ground state are the bulk crystal's, as are the sizes of the errors in the later notes, though their warnings about the method hold for the layer too."], "values": {"exfoliation_energy_meV_per_Å2": 32.0, "exfoliation_energy_meV_per_atom": 56, "layer_band_gap_eV": 0.0, "layer_states_at_fermi_level_per_eV_per_atom": 0.26, "layer_work_function_eV": 3.78, "layer_magnetic_order": "none", "layer_thickness_between_outermost_nuclei_Å": 9.38, "layer_strain_when_freed_percent": {"least": -0.2, "greatest": -0.1}, "layer_spacing_in_the_crystal_Å": 12.27, "shortest_contact_between_layers_Å": 3.95}, "structure": {"free_layer": {"layer_group_in_its_standard_setting": "pmma", "cell": {"a": 3.72, "b": 3.763, "gamma": 90.0}, "columns": ["element", "x", "y", "height_Å"], "atoms": [["Hf", 0.5, 0.25, -3.454], ["Hf", 0.0, 0.75, -1.612], ["Hf", 0.0, 0.25, 1.612], ["Hf", 0.5, 0.75, 3.454], ["Ga", 0.5, 0.25, -0.769], ["Ga", 0.5, 0.75, 0.769], ["Te", 0.0, 0.75, -4.689], ["Te", 0.0, 0.25, 4.689]], "relaxed_in": "r²SCAN+rVV10"}, "bulk_crystal": {"cell": {"a": 3.729, "b": 24.535, "c": 3.767}, "sites": [["Hf", "4c", 0, 0.065, 0.25], ["Hf", "4c", 0, 0.359, 0.25], ["Ga", "4c", 0, 0.4686, 0.25], ["Te", "4c", 0, 0.1903, 0.25]], "relaxed_in": "r²SCAN+rVV10", "starting_structure": "a guess, made by putting other elements into another crystal's structure, and relaxing or resizing it with learned potentials"}}, "ground_state": {"method": "r²SCAN+rVV10", "program": "dft", "energy_above_hull_meV_per_atom": 0, "magnetic_order": "none"}, "run_times": {"this_property": ["r²SCAN+rVV10 single point, 5 runs (8 atoms): from 19 s (1,350 k-points) to 41 s (225 k-points, spin-polarised, cell with vacuum) on 16 vCPUs, summing to 2.6 min.", "r²SCAN+rVV10 single point, 2 runs (8 atoms, 225 k-points, cell with vacuum): 32 to 36 s each on 4 vCPUs (Intel Xeon).", "r²SCAN+rVV10 relaxation in a fixed cell, 4 runs (8 atoms, 225 k-points, cell with vacuum, 5 steps): 16 to 46 s each on 16 vCPUs (Intel Xeon), summing to 2.0 min.", "r²SCAN+rVV10 single point with band energies (8 atoms, 225 k-points, bands at 154 k-points, cell with vacuum): 10 s on 16 vCPUs (AMD EPYC).", "Together these used 80 vCPU-minutes."]}}